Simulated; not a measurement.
{"formula": "CdFe2O4", "space_group": "Fd-3m", "property": "relaxed structure and ground state", "method": {"name": "r²SCAN", "program": "ABINIT 10.8.3", "in_general": "The crystal is relaxed with density functional theory in ABINIT, a plane-wave PAW code, using r²SCAN, a meta-GGA functional, with spin. DFT starts from a learned potential's guess (PET-MAD or PET-OMat) where that lies near the starting structure, and from the starting structure too where the guess goes far. A few collinear magnetic orders are tried wherever a moment survives, and the relaxation keeps the starting symmetry unless such an order lowers it. All this is at 0 K, for perfectly ordered crystals, without zero-point energy, spin–orbit coupling, a Hubbard U or long-range dispersion forces. ABINIT's PAW files are the JTH set, which was made with PBE.", "caveats": ["With this program's PAW files, the formation energies of some oxides, nitrides and fluorides lay 0.04 to 0.07 eV per atom from another program's in tests."]}, "values": {"volume_Å3_per_atom": 11.81, "density_g_per_cm3": 5.79, "formation_energy_eV_per_atom": -1.512, "band_gap_eV": 1.46, "least_direct_gap_eV": 1.53, "magnetic_order": "antiferromagnetic", "net_spin_moment_μB_per_formula_unit": 0.0, "largest_atomic_spin_moment_μB": 3.9}, "structure": {"origin_choice": 2, "cell": {"a": 8.713}, "sites": [["Cd", "8a", 0.125, 0.125, 0.125], ["Fe", "16d", 0.5, 0.5, 0.5], ["O", "32e", 0.2675, 0.2675, 0.2675]], "relaxed_in": "r²SCAN", "starting_structure": "a calculated one from the Materials Project", "before_relaxation": {"space_group": "Fd-3m", "origin_choice": 2, "cell": {"a": 8.736}, "sites": [["Cd", "8a", 0.125, 0.125, 0.125], ["Fe", "16d", 0.5, 0.5, 0.5], ["O", "32e", 0.2672, 0.2672, 0.2672]]}}, "notes_on_the_results": {"notes": ["Relaxed CdFe₂O₄: space group Fd-3m, 14 atoms in the primitive cell, 11.81 Å³ per atom, 5.79 g/cm³", "Neighbours: Cd has 4 O at 2.15 Å [CdO₄ tetrahedron]. Fe has 6 O at 2.04 Å [FeO₆ octahedron, angles 81 to 99°]. O has 3 Fe at 2.04 Å and 1 Cd at 2.15 Å. The shortest Fe–Fe distance is 3.08 Å, Cd–Fe 3.61 Å and Cd–Cd 3.77 Å.", "Formation energy: −1.512 eV per atom, from hcp Cd (space group P6_3/mmc), ferromagnetic bcc Fe (space group Im-3m) and O₂ molecules.", "Magnetism: antiferromagnetic, with no net moment. Spins are opposed in 2/3 of the Fe–Fe pairs at 3.08 Å. The spins form (210) layers 1.0 Å apart, two up and two down. The moments within atomic spheres, whose radii are about 0.4 of each atom's shortest bond and so grow with it, are Fe ±3.90, O ±0.09 μB.", "This is the lowest state found from six collinear starts. On the structure relaxed from parallel spins, rougher runs with fewer k-points give the states these energies in meV per Fe, by the share of Fe–Fe pairs that are opposed: this order (2/3 at 3.09 Å and 1/3 at 5.35 Å), −51; 2/3 at 3.09 Å and 2/3 at 5.35 Å, −43; 1/3 at 3.09 Å and 2/3 at 5.35 Å, −34; parallel, 0. With each relaxed and with the full k-points, this state lies 57 meV per Fe below parallel spins. The list leaves out further states, from +1024 up.", "This order strains the crystal by up to 0.6% and shifts atoms by up to 0.01 Å, which is averaged out in the structure above.", "Band gap (r²SCAN): 1.46 eV, indirect. The least direct gap is 1.53 eV. That is in the zone of the magnetic cell, which is twice as large as the crystal's primitive cell and folds its bands."]}, "run_times": {"this_calculation": ["ABINIT, r²SCAN single point, 12 runs: from 67 s (14 atoms, 4×4×4 k-mesh, light settings) to 61 min (14 atoms, 4×4×4 k-mesh, spin-polarised, light settings) on 16 vCPUs, summing to 3.2 h.", "The learned potential PET-OMat, finite-difference Hessian to precondition DFT's relaxation, 4 runs: from 7 s to 11 s (both of those: 14 atoms) on 4 vCPUs (AMD EPYC), summing to 37 s.", "ABINIT, r²SCAN relaxation, 4 runs (spin-polarised): from 9.8 min (14 atoms, 4×4×4 k-mesh, 2 steps) to 67 min (14 atoms, 5×5×5 k-mesh, 5 steps) on 16 vCPUs (Intel Xeon), summing to 2.2 h.", "ABINIT, r²SCAN single point with band energies (28 atoms, 64 k-points, bands at 94 k-points, spin-polarised): 52 min on 16 vCPUs (Intel Xeon).", "Together these used 100 vCPU-hours."]}}